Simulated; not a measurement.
{"material": "amorphous SiO₂/largely crystalline HfO₂ with an oxide layer of 50% Al and 50% Tc", "family": "dipole layers between amorphous silica and largely crystalline hafnia", "design": {"dopant": "Tc", "codopant": "Al", "share": 50}, "added_cations_1e14_per_cm2": {"Al": 3.63, "Tc": 3.63}, "method": "Learned potentials made this structure. NEP89 quenched the two films, and PET-MAD relaxed them, and then, with every mass set to 25 u, melted the middle of the stack at 5000 K, held it at 3200 K for 4.5 ps, cooled it to 1400 K in 9 ps and then to 100 K, and relaxed it. r²SCAN at 500 eV (PAW, Γ point, dipole correction) then relaxed it for up to 12 steps, towards 0.12 eV/Å. Atoms tagged 0 stayed where the potentials put them, and those tagged 2 moved as one body. The undoped stacks' and crystalline oxides' values were calculated beforehand in the DFT code, with the same PAW files. A threshold shift is the vacuum step of a blank, which is the same stack with a layer of HfO₂, less this stack's. In trials with Tc alone, no chain of bonds joined the silica to the hafnia in 8 of 11 cells. The shift of such a cell is that of two separate faces with the oxide between them, and not of a bonded gate stack.", "check_against_measurements": "This method missed its check: for six elements, differences between mean shifts were 0.32 V off, where 0.25 was allowed and predicting no change gives 0.44. That supports a large change's direction, and not its size. The other quantities are unchecked. Measured with Al alone, in other stacks: +40 mV for each 10¹⁴/cm² (Suarez-Segovia et al., IEEE Electron Device Letters), and +0.12 V for 0.56 nm of its oxide (Zheng et al., IEEE Transactions on Electron Devices, 2022). No measured shift was compared for Tc.", "limits": "There is no silicon channel, gate metal or fixed charge, and the layer was put at the interface by hand. The potentials have no explicit long-range electrostatics. PET-MAD's energies favour large dipoles more than r²SCAN's do, so it probably exaggerates differences between layers. The slab's free faces can set its gap. The melt's height is fixed by an assumed volume for each oxide, which the added thickness mostly repeats.", "note": "This is one small glass. Its step scatters from glass to glass by 0.6 to 1.2 V, depending on the layer, so only the mean of many is a prediction. A state's shares are as the DFT code divides it among the atoms, and another division would give other shares.", "zero_of_the_shifts": "The blank only adds HfO₂ to HfO₂, which should shift nothing, yet its vacuum step lies 0.26 ± 0.05 V from that of the stack with no layer, for an unknown cause. So the zero of these shifts is unsure by about that much, and those from the blank were mostly more negative than the measured ones.", "left_out_of_the_mean_because": "the gap was under 0.2 eV", "r2SCAN": {"vacuum_step_hafnia_less_silica_eV": -2.836, "slab_gap_eV": 0.065, "highest_filled_state_shares": {"O": 0.41, "Si": 0.0, "Hf": 0.03, "Tc": 0.56, "Al": 0.0}, "lowest_empty_state_shares": {"O": 0.44, "Si": 0.0, "Hf": 0.02, "Tc": 0.53, "Al": 0.01}, "threshold_shift_V": 1.885, "largest_force_left_eV_per_angstrom": 0.066, "dopants": {"Al": {"effective_coordination_number": 3.84, "oxygen_bond_angstrom": 1.751, "share_of_its_oxygens_on_Si": 0.4, "share_of_its_oxygens_on_Hf": 0.27}, "Tc": {"effective_coordination_number": 3.95, "oxygen_bond_angstrom": 1.754, "share_of_its_oxygens_on_Si": 0.12, "share_of_its_oxygens_on_Hf": 0.38}}, "Si_O_Si_bridges": 43, "oxygens_on_one_Si": 10, "O_O_bonds": 1}, "structure_from_the_learned_potentials": {"cell_angstrom": [10.5, 10.5, 30.0], "elements": "O O O O Si O O Si O O O Si O O Si O O Si O O O O O O O O O O Si O Si O Si O O Si O Si O O O O Si O Si O O Si O O Si Si Si O O Si O O O O O Si Si O Si Si O Si Si Si O O O O O O O O O O Hf Hf Hf Hf Hf O Hf O O Hf Hf O O O O O O O O Hf O O O Hf Hf O Hf O O Hf Hf O Hf O O Hf O O O O O O Hf O O Hf Hf Hf O O Hf Hf Hf O Hf O O O O O O O O O Tc O O O O O O O O Al O O O Al O O O Al Tc O O Al Tc O Tc O O O", "tags": "0100001010110000100011001011011001110111011010101010100011111110001101102121212122212111221212222211221212211112222121111221121121112222111112211111111111111111111111111111", "positions_angstrom": [[1.927, 1.31, 7.47], [8.26, 9.154, 11.728], [3.949, 4.829, 5.699], [0.362, 1.265, 5.349], [1.901, 1.433, 5.837], [4.692, 8.739, 5.215], [6.086, 6.971, 11.645], [2.369, 4.428, 5.829], [2.103, 8.828, 17.485], [0.579, 6.617, 7.273], [10.494, 8.32, 12.572], [7.395, 3.347, 13.344], [9.398, 4.539, 7.05], [5.057, 4.369, 7.9], [8.849, 8.543, 5.894], [2.846, 0.21, 5.323], [9.113, 1.146, 10.994], [0.757, 1.27, 8.586], [10.086, 7.746, 5.173], [2.122, 8.178, 5.694], [0.027, 3.406, 11.788], [8.64, 6.522, 11.723], [7.41, 8.107, 5.262], [7.438, 3.297, 8.275], [5.652, 3.116, 10.268], [5.612, 6.641, 6.508], [4.897, 7.921, 9.411], [9.065, 9.756, 14.359], [5.364, 5.053, 6.469], [2.333, 5.375, 13.466], [5.018, 2.83, 11.751], [6.166, 9.104, 7.333], [8.04, 3.655, 6.798], [4.204, 4.147, 12.168], [0.026, 4.863, 9.367], [9.473, 8.884, 8.774], [9.86, 1.13, 7.782], [0.753, 3.845, 10.439], [4.236, 1.405, 11.57], [1.011, 2.465, 9.605], [2.357, 2.89, 5.275], [8.303, 9.897, 9.271], [9.322, 7.96, 11.511], [6.804, 4.389, 5.988], [3.012, 5.246, 12.015], [1.598, 4.3, 7.284], [4.589, 9.204, 11.624], [5.981, 8.136, 6.025], [6.604, 0.46, 11.196], [1.528, 5.65, 5.074], [5.046, 0.129, 10.964], [9.491, 1.085, 6.195], [6.222, 4.036, 9.07], [8.904, 10.156, 5.743], [3.611, 9.394, 7.521], [0.962, 7.053, 5.755], [6.021, 2.564, 13.035], [0.482, 9.426, 8.31], [9.834, 7.891, 9.988], [0.871, 10.33, 9.426], [6.899, 5.344, 9.813], [8.079, 10.479, 10.782], [4.753, 7.68, 11.03], [8.875, 8.168, 7.469], [4.966, 9.235, 8.412], [0.256, 5.11, 7.788], [3.545, 6.699, 11.475], [7.215, 5.855, 11.332], [3.306, 9.262, 5.921], [0.12, 9.572, 13.602], [4.945, 0.04, 9.349], [8.444, 2.309, 5.975], [2.492, 6.581, 24.864], [2.378, 0.138, 21.292], [2.487, 1.332, 24.867], [3.402, 0.068, 15.634], [5.989, 9.021, 24.922], [2.661, 7.482, 19.764], [4.236, 1.371, 22.912], [4.215, 4.924, 19.3], [9.49, 5.21, 23.392], [4.24, 2.624, 24.497], [0.741, 7.873, 24.494], [6.108, 3.99, 19.612], [7.738, 7.874, 24.494], [1.302, 3.348, 15.473], [9.402, 4.535, 19.222], [2.323, 2.952, 17.896], [7.739, 1.374, 22.912], [0.74, 2.623, 24.495], [0.787, 1.514, 20.799], [2.49, 9.022, 24.926], [0.46, 8.623, 20.32], [0.741, 4.095, 23.106], [0.736, 1.372, 22.91], [2.49, 3.772, 24.924], [9.488, 6.578, 24.864], [7.737, 6.623, 22.91], [7.138, 0.661, 18.974], [3.375, 7.201, 17.428], [5.988, 6.58, 24.864], [9.49, 3.769, 24.918], [5.868, 2.598, 21.011], [2.492, 10.46, 23.398], [0.832, 6.799, 20.75], [5.989, 1.331, 24.867], [5.989, 5.21, 23.393], [0.765, 5.567, 19.098], [9.475, 5.809, 21.031], [7.552, 6.854, 20.773], [4.273, 1.229, 20.739], [7.739, 9.346, 23.106], [5.99, 10.46, 23.397], [9.49, 9.018, 24.918], [5.99, 3.772, 24.921], [7.664, 1.385, 20.804], [4.237, 6.621, 22.907], [0.347, 0.55, 13.063], [7.557, 5.498, 19.264], [2.752, 2.609, 20.729], [5.78, 7.934, 21.071], [4.239, 4.094, 23.107], [4.239, 7.872, 24.494], [5.688, 10.077, 17.386], [8.19, 3.164, 20.082], [7.74, 2.624, 24.495], [6.035, 9.243, 19.368], [2.049, 9.516, 19.458], [4.24, 9.344, 23.108], [2.471, 5.465, 21.264], [2.29, 4.184, 19.633], [4.341, 6.633, 20.617], [9.491, 10.46, 23.395], [0.743, 9.346, 23.108], [2.49, 5.209, 23.394], [7.739, 4.096, 23.105], [6.041, 0.062, 21.223], [4.333, 7.965, 15.999], [5.405, 1.766, 16.046], [0.776, 0.746, 16.327], [4.84, 2.114, 18.78], [9.49, 1.328, 24.867], [0.738, 6.621, 22.91], [6.897, 3.236, 17.801], [1.002, 2.372, 16.916], [1.031, 9.029, 14.787], [1.1, 0.726, 19.0], [4.064, 10.078, 19.548], [2.433, 5.763, 16.457], [9.494, 0.613, 21.212], [8.1, 6.91, 14.985], [2.091, 4.657, 10.833], [8.949, 5.332, 17.116], [4.793, 9.632, 15.901], [7.549, 4.182, 14.852], [5.977, 5.373, 21.225], [8.19, 8.842, 16.82], [9.895, 1.876, 12.344], [7.282, 4.578, 12.313], [7.883, 1.013, 16.316], [10.064, 3.038, 17.619], [1.714, 5.107, 15.021], [8.737, 5.428, 15.412], [4.993, 7.469, 18.735], [8.644, 2.392, 13.462], [1.926, 9.83, 15.999], [7.846, 9.939, 15.61], [6.292, 9.704, 14.822], [6.119, 1.615, 17.54], [7.831, 8.396, 19.653], [0.369, 3.356, 20.173], [10.369, 5.377, 14.793]]}, "structure_after_r2SCAN": {"cell_angstrom": [10.5, 10.5, 30.0], "elements": "O O O O Si O O Si O O O Si O O Si O O Si O O O O O O O O O O Si O Si O Si O O Si O Si O O O O Si O Si O O Si O O Si Si Si O O Si O O O O O Si Si O Si Si O Si Si Si O O O O O O O O O O Hf Hf Hf Hf Hf O Hf O O Hf Hf O O O O O O O O Hf O O O Hf Hf O Hf O O Hf Hf O Hf O O Hf O O O O O O Hf O O Hf Hf Hf O O Hf Hf Hf O Hf O O O O O O O O O Tc O O O O O O O O Al O O O Al O O O Al Tc O O Al Tc O Tc O O O", "tags": "0100001010110000100011001011011001110111011010101010100011111110001101102121212122212111221212222211221212211112222121111221121121112222111112211111111111111111111111111111", "positions_angstrom": [[1.927, 1.31, 7.47], [8.328, 9.249, 11.71], [3.949, 4.829, 5.699], [0.362, 1.265, 5.349], [1.901, 1.433, 5.837], [4.692, 8.739, 5.215], [6.108, 6.99, 11.625], [2.369, 4.428, 5.829], [2.05, 9.21, 17.27], [0.579, 6.617, 7.273], [10.497, 8.345, 12.564], [7.443, 3.401, 13.242], [9.398, 4.539, 7.05], [5.057, 4.369, 7.9], [8.849, 8.543, 5.894], [2.846, 0.21, 5.323], [9.075, 1.266, 10.927], [0.757, 1.27, 8.586], [10.086, 7.746, 5.173], [2.122, 8.178, 5.694], [0.068, 3.485, 11.78], [8.638, 6.587, 11.701], [7.41, 8.107, 5.262], [7.438, 3.297, 8.275], [5.652, 3.179, 10.275], [5.612, 6.641, 6.508], [4.917, 7.931, 9.41], [9.072, 9.914, 14.302], [5.364, 5.053, 6.469], [2.26, 5.461, 13.359], [5.022, 2.867, 11.747], [6.166, 9.104, 7.333], [8.04, 3.655, 6.798], [4.198, 4.167, 12.213], [0.034, 4.881, 9.369], [9.485, 8.907, 8.748], [9.86, 1.13, 7.782], [0.788, 3.866, 10.41], [4.256, 1.432, 11.573], [1.002, 2.46, 9.616], [2.357, 2.89, 5.275], [8.323, 9.927, 9.25], [9.341, 8.013, 11.481], [6.804, 4.389, 5.988], [3.023, 5.268, 11.961], [1.598, 4.3, 7.284], [4.616, 9.224, 11.63], [5.981, 8.136, 6.025], [6.614, 0.487, 11.175], [1.528, 5.65, 5.074], [5.057, 0.152, 10.958], [9.491, 1.085, 6.195], [6.228, 4.059, 9.05], [8.904, 10.156, 5.743], [3.611, 9.394, 7.521], [0.962, 7.053, 5.755], [6.056, 2.626, 13.013], [0.496, 9.434, 8.289], [9.853, 7.923, 9.967], [0.859, 10.33, 9.424], [6.907, 5.402, 9.735], [8.096, 10.548, 10.738], [4.774, 7.706, 11.021], [8.875, 8.168, 7.469], [4.966, 9.235, 8.412], [0.256, 5.11, 7.788], [3.574, 6.714, 11.443], [7.24, 5.9, 11.249], [3.306, 9.262, 5.921], [0.11, 9.659, 13.51], [4.941, 0.045, 9.348], [8.444, 2.309, 5.975], [2.247, 6.972, 24.617], [2.151, 0.511, 21.036], [2.243, 1.723, 24.62], [3.419, 0.326, 15.325], [5.745, 9.412, 24.676], [2.442, 7.844, 19.533], [3.992, 1.762, 22.666], [3.977, 5.3, 19.043], [9.246, 5.601, 23.146], [3.995, 3.016, 24.25], [0.496, 8.264, 24.247], [5.866, 4.314, 19.332], [7.494, 8.265, 24.247], [0.936, 3.688, 15.367], [9.157, 4.86, 18.992], [2.091, 3.298, 17.685], [7.494, 1.765, 22.665], [0.495, 3.014, 24.248], [0.559, 1.872, 20.543], [2.246, 9.413, 24.679], [0.265, 9.0, 20.091], [0.497, 4.486, 22.859], [0.491, 1.764, 22.664], [2.246, 4.164, 24.677], [9.244, 6.969, 24.618], [7.492, 7.015, 22.663], [7.005, 0.992, 18.767], [3.217, 7.508, 17.215], [5.743, 6.971, 24.618], [9.245, 4.16, 24.671], [5.648, 2.976, 20.796], [2.248, 10.851, 23.151], [0.595, 7.166, 20.495], [5.745, 1.722, 24.62], [5.745, 5.601, 23.147], [0.515, 5.921, 18.862], [9.236, 6.175, 20.802], [7.317, 7.192, 20.517], [4.069, 1.628, 20.451], [7.495, 9.738, 22.86], [5.745, 10.851, 23.15], [9.246, 9.409, 24.671], [5.746, 4.163, 24.674], [7.441, 1.758, 20.573], [3.993, 7.012, 22.661], [0.361, 0.609, 12.921], [7.335, 5.853, 18.995], [2.527, 2.979, 20.463], [5.557, 8.303, 20.849], [3.995, 4.486, 22.86], [3.995, 8.263, 24.248], [5.642, 10.291, 17.121], [7.968, 3.551, 19.932], [7.496, 3.016, 24.248], [5.841, 9.604, 19.127], [1.86, 9.877, 19.21], [3.995, 9.736, 22.861], [2.23, 5.836, 21.024], [2.062, 4.562, 19.382], [4.129, 6.998, 20.39], [9.247, 10.851, 23.148], [0.499, 9.737, 22.861], [2.246, 5.601, 23.147], [7.495, 4.487, 22.859], [5.807, 0.446, 20.985], [4.218, 8.187, 15.78], [5.371, 2.053, 15.785], [0.734, 1.039, 16.066], [4.736, 2.513, 18.534], [9.245, 1.719, 24.62], [0.494, 7.012, 22.663], [6.791, 3.601, 17.598], [0.763, 2.631, 16.776], [1.04, 9.18, 14.701], [0.892, 1.101, 18.725], [3.867, 10.462, 19.289], [2.222, 6.048, 16.312], [9.271, 0.98, 20.984], [7.811, 7.115, 14.772], [2.163, 4.64, 10.754], [8.862, 5.623, 16.889], [4.759, 9.834, 15.645], [7.601, 4.351, 14.702], [5.737, 5.732, 20.972], [8.125, 8.963, 16.681], [9.91, 1.952, 12.264], [7.351, 4.582, 12.17], [7.807, 1.162, 16.18], [9.799, 3.19, 17.521], [1.528, 5.384, 14.873], [8.637, 5.726, 15.191], [4.806, 7.806, 18.536], [8.681, 2.447, 13.427], [1.935, 10.163, 15.758], [7.783, 10.075, 15.488], [6.285, 9.807, 14.613], [6.069, 1.937, 17.282], [7.624, 8.751, 19.439], [0.153, 3.723, 19.969], [10.248, 5.88, 14.54]]}, "run_times": ["melt and quench of 2 cells with the learned potential PET-MAD, 64 runs (172 atoms): 3,551 to 6,414 s each on 4 vCPUs (AMD EPYC, Intel Xeon).", "r²SCAN relaxation, 128 runs (172 atoms): 168 to 1,793 s each on 16 vCPUs (AMD EPYC, Intel Xeon).", "HSE06 single point, 2 runs (172 atoms): 1,101 to 1,253 s each on 16 vCPUs (AMD EPYC, Intel Xeon)."]}